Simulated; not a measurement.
{"material": "amorphous SiO₂/largely crystalline HfO₂ with an oxide layer of 75% Ba and 25% Ca", "family": "dipole layers between amorphous silica and largely crystalline hafnia", "design": {"dopant": "Ca", "codopant": "Ba", "share": 75}, "added_cations_1e14_per_cm2": {"Ba": 5.44, "Ca": 1.81}, "method": "Learned potentials made this structure. NEP89 quenched the two films, and PET-MAD relaxed them, and then, with every mass set to 25 u, melted the middle of the stack at 5000 K, held it at 3200 K for 4.5 ps, cooled it to 1400 K in 9 ps and then to 100 K, and relaxed it. r²SCAN at 500 eV (PAW, Γ point, dipole correction) then relaxed it for up to 12 steps, towards 0.12 eV/Å. Atoms tagged 0 stayed where the potentials put them, and those tagged 2 moved as one body. The undoped stacks' and crystalline oxides' values were calculated beforehand in the DFT code, with the same PAW files. A threshold shift is the vacuum step of a blank, which is the same stack with a layer of HfO₂, less this stack's.", "check_against_measurements": "This method missed its check: for six elements, differences between mean shifts were 0.32 V off, where 0.25 was allowed and predicting no change gives 0.44. That supports a large change's direction, and not its size. The other quantities are unchecked. No measured shift was compared for Ba. No measured shift was compared for Ca.", "limits": "There is no silicon channel, gate metal or fixed charge, and the layer was put at the interface by hand. The potentials have no explicit long-range electrostatics. PET-MAD's energies favour large dipoles more than r²SCAN's do, so it probably exaggerates differences between layers. The slab's free faces can set its gap. The melt's height is fixed by an assumed volume for each oxide, which the added thickness mostly repeats.", "note": "This is one small glass. Its step scatters from glass to glass by 0.6 to 1.2 V, depending on the layer, so only the mean of many is a prediction. A state's shares are as the DFT code divides it among the atoms, and another division would give other shares.", "zero_of_the_shifts": "The blank only adds HfO₂ to HfO₂, which should shift nothing, yet its vacuum step lies 0.26 ± 0.05 V from that of the stack with no layer, for an unknown cause. So the zero of these shifts is unsure by about that much, and those from the blank were mostly more negative than the measured ones.", "threshold_shift_of_all_cells_V": {"mean": -1.33, "standard_error": 0.085, "cells": 128, "mean_from_the_stack_with_no_layer": -1.065}, "r2SCAN": {"vacuum_step_hafnia_less_silica_eV": 0.312, "slab_gap_eV": 4.014, "highest_filled_state_shares": {"Si": 0.0, "O": 0.95, "Hf": 0.04, "Ba": 0.0, "Ca": 0.0}, "lowest_empty_state_shares": {"Si": 0.24, "O": 0.71, "Hf": 0.02, "Ba": 0.04, "Ca": 0.0}, "threshold_shift_V": -2.153, "largest_force_left_eV_per_angstrom": 0.071, "dopants": {"Ba": {"effective_coordination_number": 5.74, "oxygen_bond_angstrom": 2.709, "share_of_its_oxygens_on_Si": 0.59, "share_of_its_oxygens_on_Hf": 0.63}, "Ca": {"effective_coordination_number": 4.2, "oxygen_bond_angstrom": 2.332, "share_of_its_oxygens_on_Si": 0.3, "share_of_its_oxygens_on_Hf": 1.0}}, "Si_O_Si_bridges": 38, "oxygens_on_one_Si": 19, "O_O_bonds": 0}, "structure_from_the_learned_potentials": {"cell_angstrom": [10.5, 10.5, 30.0], "elements": "Si O O O O Si Si O O O Si O Si O O Si Si O Si Si O O O O O O O Si O O Si O O O O O O O Si O Si Si O O Si O Si O O O O Si O O O O Si O O O Si O O Si O O Si O O Si Si Si O O O O Hf O O Hf Hf O O O O O Hf O O O O O Hf O O O Hf O O O O O O Hf O O Hf Hf Hf O O O O O Hf O O Hf Hf Hf O O Hf O O Hf O O O O Hf Hf O O Hf O Hf O Hf Hf O Hf Hf O O Ba O O Ba Ba O Ba Ba Ba O Ca Ca O O O", "tags": "1111101001001000110101010100110100111100100110101001001000011110010110111121112112111211121211222122111121221212211111122222212121221122221222221111111111111111", "positions_angstrom": [[5.482, 6.207, 14.727], [5.792, 8.85, 10.231], [1.55, 10.312, 12.591], [8.259, 2.94, 13.532], [6.707, 6.938, 11.822], [1.683, 9.349, 6.188], [9.153, 6.955, 9.866], [3.358, 4.165, 8.784], [4.925, 0.256, 5.946], [7.185, 9.361, 12.471], [9.61, 0.079, 6.372], [5.833, 0.377, 8.413], [1.594, 4.002, 11.807], [0.012, 7.313, 9.064], [5.95, 8.423, 5.616], [5.747, 9.278, 8.682], [7.616, 2.2, 10.149], [10.451, 4.125, 12.444], [7.364, 8.308, 6.46], [4.887, 1.941, 11.029], [2.105, 6.207, 8.032], [0.445, 6.673, 13.346], [8.967, 1.576, 6.194], [4.477, 2.802, 15.003], [4.511, 8.769, 7.737], [5.14, 0.453, 11.65], [7.072, 8.589, 8.044], [4.584, 9.181, 6.143], [7.611, 0.956, 11.188], [1.735, 2.418, 11.578], [1.116, 0.447, 8.493], [2.58, 4.559, 12.916], [8.209, 4.13, 6.885], [3.106, 8.949, 5.465], [4.708, 7.527, 14.266], [0.89, 2.21, 17.407], [6.041, 2.554, 9.977], [6.58, 1.023, 13.824], [8.014, 2.541, 7.117], [8.266, 6.064, 8.785], [7.036, 8.318, 11.213], [0.682, 6.831, 7.66], [0.907, 7.991, 6.582], [10.044, 1.443, 12.111], [6.616, 0.368, 12.384], [1.533, 2.036, 8.478], [9.245, 2.854, 12.327], [8.243, 2.182, 8.688], [1.536, 4.839, 10.418], [2.145, 10.183, 7.5], [6.48, 2.259, 6.709], [1.061, 0.927, 11.584], [10.131, 0.107, 7.93], [10.202, 5.732, 7.004], [5.898, 5.079, 13.621], [7.892, 6.78, 6.291], [8.597, 5.654, 7.235], [3.987, 2.076, 7.518], [8.492, 9.428, 6.053], [8.433, 8.32, 10.355], [9.77, 5.715, 12.751], [3.595, 6.443, 10.23], [8.482, 3.329, 10.947], [5.31, 1.259, 7.15], [0.48, 10.253, 5.494], [3.608, 1.866, 10.072], [3.064, 2.584, 8.716], [1.068, 0.188, 10.103], [1.332, 2.73, 14.927], [2.675, 5.5, 9.351], [0.124, 2.318, 15.977], [0.786, 6.806, 15.006], [9.97, 6.613, 15.932], [2.678, 1.93, 19.655], [1.978, 9.24, 22.721], [8.685, 5.532, 13.873], [8.934, 10.164, 20.31], [4.423, 5.376, 15.684], [8.977, 9.24, 22.72], [2.162, 6.638, 20.324], [2.095, 10.418, 20.116], [3.729, 8.913, 24.534], [9.292, 8.279, 19.836], [3.668, 5.072, 20.898], [0.272, 0.136, 20.917], [1.974, 1.267, 22.52], [8.45, 5.226, 15.895], [1.652, 8.496, 19.982], [5.41, 6.054, 18.036], [5.477, 3.988, 22.72], [7.004, 10.213, 20.866], [8.978, 3.992, 22.723], [5.459, 5.739, 20.089], [6.776, 6.53, 15.748], [3.727, 1.221, 24.474], [0.226, 6.473, 24.484], [3.729, 10.352, 23.003], [1.764, 5.632, 15.481], [7.228, 6.472, 24.479], [1.979, 3.991, 22.718], [1.347, 8.294, 15.168], [6.832, 7.444, 19.856], [3.96, 10.294, 20.846], [5.457, 8.995, 20.165], [0.23, 3.662, 24.533], [4.157, 7.469, 20.159], [5.477, 7.767, 24.11], [0.227, 10.354, 23.004], [6.182, 3.114, 14.069], [7.226, 3.662, 24.535], [4.873, 1.927, 17.611], [0.227, 8.915, 24.533], [8.975, 1.268, 22.523], [8.056, 8.805, 16.746], [2.881, 4.009, 14.903], [7.307, 5.184, 20.899], [2.376, 10.301, 18.09], [5.105, 3.984, 17.256], [8.84, 6.378, 20.234], [8.977, 7.768, 24.11], [8.979, 6.519, 22.526], [3.729, 6.471, 24.482], [5.477, 2.516, 24.109], [5.475, 1.267, 22.523], [0.227, 1.221, 24.476], [2.88, 1.741, 17.762], [7.226, 8.913, 24.534], [2.01, 6.279, 18.432], [5.475, 6.515, 22.526], [5.624, 9.08, 18.196], [8.978, 2.516, 24.109], [1.977, 7.769, 24.113], [5.483, 3.879, 19.24], [0.19, 5.65, 20.63], [0.228, 5.106, 23.011], [5.478, 9.238, 22.718], [3.728, 5.105, 23.008], [7.228, 1.22, 24.48], [6.987, 7.51, 17.69], [7.228, 5.103, 23.008], [1.976, 6.519, 22.529], [1.978, 2.516, 24.106], [7.229, 10.354, 23.006], [3.727, 3.662, 24.534], [5.064, 2.954, 12.248], [9.812, 9.735, 13.904], [9.719, 3.706, 16.197], [9.431, 6.133, 11.236], [3.282, 8.238, 12.354], [3.471, 7.737, 16.977], [3.039, 3.751, 17.08], [5.677, 5.12, 10.832], [7.175, 0.711, 16.873], [10.485, 8.972, 17.529], [8.945, 0.41, 18.607], [4.575, 2.506, 20.704], [0.939, 4.62, 17.641], [8.441, 6.008, 18.088], [6.843, 3.752, 16.016], [9.803, 0.999, 15.595]]}, "structure_after_r2SCAN": {"cell_angstrom": [10.5, 10.5, 30.0], "elements": "Si O O O O Si Si O O O Si O Si O O Si Si O Si Si O O O O O O O Si O O Si O O O O O O O Si O Si Si O O Si O Si O O O O Si O O O O Si O O O Si O O Si O O Si O O Si Si Si O O O O Hf O O Hf Hf O O O O O Hf O O O O O Hf O O O Hf O O O O O O Hf O O Hf Hf Hf O O O O O Hf O O Hf Hf Hf O O Hf O O Hf O O O O Hf Hf O O Hf O Hf O Hf Hf O Hf Hf O O Ba O O Ba Ba O Ba Ba Ba O Ca Ca O O O", "tags": "1111101001001000110101010100110100111100100110101001001000011110010110111121112112111211121211222122111121221212211111122222212121221122221222221111111111111111", "positions_angstrom": [[5.519, 6.278, 14.556], [5.8, 8.814, 10.216], [1.426, 10.308, 12.604], [8.258, 2.956, 13.505], [6.937, 6.871, 11.698], [1.683, 9.349, 6.188], [9.139, 6.984, 9.852], [3.358, 4.165, 8.784], [4.925, 0.256, 5.946], [7.15, 9.349, 12.436], [9.61, 0.079, 6.372], [5.833, 0.377, 8.413], [1.584, 3.98, 11.759], [0.012, 7.313, 9.064], [5.95, 8.423, 5.616], [5.747, 9.278, 8.682], [7.589, 2.217, 10.14], [10.456, 4.122, 12.388], [7.364, 8.308, 6.46], [4.88, 1.951, 11.006], [2.105, 6.207, 8.032], [0.504, 6.684, 13.212], [8.967, 1.576, 6.194], [4.515, 2.866, 14.989], [4.511, 8.769, 7.737], [5.115, 0.456, 11.604], [7.072, 8.589, 8.044], [4.584, 9.181, 6.143], [7.57, 0.942, 11.133], [1.717, 2.394, 11.556], [1.116, 0.447, 8.493], [2.61, 4.569, 12.811], [8.209, 4.13, 6.885], [3.106, 8.949, 5.465], [4.755, 7.572, 14.028], [0.916, 2.248, 17.267], [6.019, 2.578, 9.943], [6.57, 1.036, 13.77], [8.014, 2.541, 7.117], [8.266, 6.064, 8.785], [7.075, 8.313, 11.171], [0.682, 6.831, 7.66], [0.907, 7.991, 6.582], [9.985, 1.461, 12.026], [6.582, 0.357, 12.341], [1.533, 2.036, 8.478], [9.234, 2.877, 12.296], [8.243, 2.182, 8.688], [1.52, 4.809, 10.365], [2.145, 10.183, 7.5], [6.48, 2.259, 6.709], [1.0, 0.921, 11.578], [10.131, 0.107, 7.93], [10.202, 5.732, 7.004], [5.932, 5.099, 13.496], [7.892, 6.78, 6.291], [8.597, 5.654, 7.235], [3.987, 2.076, 7.518], [8.492, 9.428, 6.053], [8.477, 8.394, 10.307], [9.802, 5.73, 12.676], [3.566, 6.468, 10.22], [8.44, 3.351, 10.933], [5.31, 1.259, 7.15], [0.48, 10.253, 5.494], [3.597, 1.861, 10.061], [3.064, 2.584, 8.716], [1.069, 0.171, 10.094], [1.367, 2.779, 14.8], [2.675, 5.5, 9.351], [0.145, 2.406, 15.848], [0.826, 6.86, 14.872], [9.959, 6.809, 15.715], [2.698, 2.036, 19.409], [2.013, 9.33, 22.441], [8.71, 5.539, 13.775], [8.962, 10.324, 20.067], [4.447, 5.473, 15.52], [9.011, 9.33, 22.44], [2.208, 6.778, 20.074], [2.134, 10.544, 19.888], [3.763, 9.003, 24.254], [9.296, 8.423, 19.592], [3.681, 5.225, 20.618], [0.308, 0.238, 20.648], [2.009, 1.357, 22.24], [8.509, 5.33, 15.821], [1.67, 8.624, 19.712], [5.459, 6.184, 17.827], [5.512, 4.078, 22.44], [7.021, 10.37, 20.584], [9.013, 4.082, 22.443], [5.498, 5.878, 19.886], [6.813, 6.64, 15.551], [3.762, 1.311, 24.194], [0.261, 6.563, 24.204], [3.764, 10.442, 22.723], [1.743, 5.656, 15.363], [7.262, 6.562, 24.199], [2.013, 4.081, 22.438], [1.474, 8.32, 14.97], [6.871, 7.583, 19.636], [4.016, 10.424, 20.569], [5.505, 9.121, 19.908], [0.265, 3.752, 24.253], [4.18, 7.623, 19.888], [5.512, 7.857, 23.83], [0.261, 10.444, 22.724], [6.206, 3.162, 14.012], [7.261, 3.752, 24.255], [4.937, 2.037, 17.572], [0.261, 9.005, 24.253], [9.01, 1.358, 22.243], [8.125, 8.923, 16.481], [2.891, 4.081, 14.819], [7.363, 5.309, 20.632], [2.463, 10.374, 17.852], [5.142, 4.106, 17.11], [8.88, 6.514, 20.014], [9.011, 7.858, 23.83], [9.013, 6.609, 22.246], [3.763, 6.561, 24.202], [5.511, 2.606, 23.829], [5.51, 1.357, 22.243], [0.262, 1.311, 24.196], [2.939, 1.812, 17.532], [7.26, 9.003, 24.254], [2.004, 6.394, 18.192], [5.51, 6.605, 22.246], [5.697, 9.215, 17.936], [9.012, 2.606, 23.829], [2.011, 7.859, 23.833], [5.581, 4.032, 19.064], [0.23, 5.731, 20.321], [0.262, 5.196, 22.73], [5.513, 9.328, 22.438], [3.763, 5.195, 22.728], [7.263, 1.31, 24.2], [7.03, 7.66, 17.455], [7.263, 5.193, 22.728], [2.011, 6.609, 22.249], [2.012, 2.606, 23.826], [7.263, 10.444, 22.726], [3.762, 3.752, 24.253], [5.057, 2.962, 12.22], [9.648, 9.694, 13.932], [9.79, 3.824, 16.106], [9.506, 6.136, 11.162], [3.014, 8.228, 12.368], [3.519, 7.84, 16.795], [3.062, 3.852, 16.966], [5.63, 5.16, 10.838], [7.206, 0.834, 16.692], [10.576, 9.04, 17.374], [9.012, 0.53, 18.356], [4.729, 2.465, 20.339], [0.958, 4.58, 17.749], [8.482, 6.13, 17.86], [6.883, 3.856, 15.909], [9.786, 1.123, 15.435]]}, "run_times": ["melt and quench of 2 cells with the learned potential PET-MAD, 64 runs (160 atoms): 2,040 to 4,809 s each on 4 vCPUs (AMD EPYC, Intel Xeon).", "r²SCAN relaxation, 128 runs (160 atoms): 93 to 1,182 s each on 16 vCPUs (AMD EPYC, Intel Xeon).", "HSE06 single point, 4 runs (160 atoms): 399 to 710 s each on 16 vCPUs (AMD EPYC, Intel Xeon)."]}